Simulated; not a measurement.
{"formula": "Mg2Rh3Zn", "space_group": "Cmmm", "property": "surface energy and work function", "of": {"face": "(0 1 0)", "termination": "MgRh, with RhZn at 2.12 Å beneath it as cut"}, "method": {"name": "r²SCAN on a slab", "program": "dft", "known_error": "In our r²SCAN tests, work functions were 0.2 eV too low on average and up to 0.7 (37 faces of 16 crystals), and five elements' mean surface energies within 21% of measurement; compounds' are untested."}, "notes": ["The surface stress is rough: in our test on one face of a metal, it went from 0.8 to 1.9 N/m with the mesh and the thickness.", "The cut breaks 30.3 Mg–Rh (2.69 Å), 15.2 Mg–Mg (3.03 Å) and 15.2 Rh–Rh (3.14 Å) bonds per nm², for the two new faces together.", "The slab is bare and stoichiometric. A learned potential (PET-OMat) chose its cut and starting positions, from which r²SCAN relaxed it. A reconstruction may have been missed, and no other thickness was tried."], "structure": {"cell": {"a": 4.298, "b": 12.919, "c": 3.07}, "sites": [["Mg", "4i", 0, 0.3325, 0], ["Rh", "2c", 0.5, 0, 0.5], ["Rh", "4j", 0, 0.1615, 0.5], ["Zn", "2a", 0, 0, 0]], "relaxed_in": "r²SCAN", "starting_structure": "a calculated one from the Alexandria database", "slab": {"atoms": 12, "thickness_A": 12.9, "surface_cell": {"a": 3.07, "b": 4.3, "gamma": 90.0}}}, "values": {"surface_energy_J_per_m2": 1.72, "work_function_eV": 4.29, "tensile_surface_stress_averaged_over_directions_N_per_m": 1.5, "outer_atoms_move_out_from_slab_middle_A": {"Rh": -0.17, "Mg": 0.16}}, "ground_state": {"method": "r²SCAN", "program": "dft", "energy_above_hull_meV_per_atom": 0, "magnetic_order": "none"}, "run_times": {"this_property": ["The learned potential PET-OMat, first guess at the structure, which DFT may not use (6 atoms): 6 s on 4 vCPUs (Intel Xeon).", "The learned potential PET-OMat, screening and relaxations of candidate slabs, 3 runs (at most 112 atoms): from 44 s (1 face) to 2.4 min (13 faces) on 16 vCPUs, summing to 4.0 min.", "r²SCAN relaxation in a fixed cell, 5 runs (cell with vacuum): from 8 s (12 atoms, 108 k-points, 4 steps) to 1.8 min (60 atoms, 27 k-points, 7 steps) on 16 vCPUs, summing to 4.8 min.", "r²SCAN single point, 3 runs: from 40 s (12 atoms, 234 k-points, cell with vacuum) to 46 s (6 atoms, 2,304 k-points) on 4 vCPUs (Intel Xeon), summing to 2.2 min.", "r²SCAN single point, 7 runs: from 11 s (6 atoms, 2,574 k-points) to 2.8 min (60 atoms, 65 k-points, cell with vacuum) on 16 vCPUs, summing to 9.1 min.", "Together these used 4.9 vCPU-hours.", "These runs were for 5 cuts of its faces together."]}}